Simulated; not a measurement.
{"step": "Hf–O + H₂ → Hf–H + H–O", "site": "one of the stack's own Hf–O bonds", "place": "2.0 Å into the amorphous HfO₂ from interface 1, amorphous In₂O₃ under amorphous HfO₂", "stack": "amorphous HfO₂ on amorphous In₂O₃", "series": ["the reactions of one bond (at Hf166–O197, one of the stack's own Hf–O bonds) in a stack of amorphous HfO₂ on amorphous In₂O₃, by the reagent", "the step X–Y + H₂ → X–H + H–Y (X and Y are the bond's own atoms), at the bonds of one interface in a stack of amorphous HfO₂ on amorphous In₂O₃, at interface 1, amorphous In₂O₃ under amorphous HfO₂"], "model": "The clean cell has 250 atoms and is 11.0 × 11.0 Å in the plane. It repeats 14 Å of amorphous In₂O₃ and 12 Å of amorphous HfO₂, with no vacuum. The periodic stack has 14 Å of amorphous In₂O₃ and 12 Å of amorphous HfO₂, with two abrupt interfaces and no hydrogen. Both glasses were melted and quenched together, with walls to keep their cations from mixing, on the learned potential NEP89, and then annealed on the learned potential PET-MAD, while a restraint kept the layers from polarising along the normal. This one was chosen from 8 that r²SCAN relaxed, by their energies, gaps, built-in fields and odd coordinations. r²SCAN aged it by keeping whichever of 420 local disturbances lowered it without ordering the glass further, and relaxed its atoms and its period at a fixed area. It is one model of many possible local structures.", "method": "Plane-wave PAW DFT in our DFT code, with waves that fade out about a cutoff of 510 eV and end at 561, the one k-point (¼, ¼, ¼) and 0.01 eV of Gaussian smearing. A model of springs sketched routes for this step, with its possible partners and the sides from which they meet. A learned potential followed those, and proposed 2 routes. The meta-GGA r²SCAN took a single point at each one's top, and relaxed the ends of each, with all atoms free in a fixed lattice. It ran a climbing-image nudged elastic band of five inner images on 2 of them, and the one with about the lowest top is given, with a preference for the named bonds and for low ends. The screened hybrid HSE06 then relaxed that route's ends and band again. The values in the double range-separated hybrid HISS are single points on HSE06's structures. The values in r²SCAN+rVV10 and the GGA RPBE are single points on r²SCAN's structures. The periodic images of each stage's fitted dipole are removed by this study's own model of layered dielectrics. Every functional's start, top and end were solved with a search for lower electronic states. This is one step at one site of one model, and another mechanism can be lower. The energies have no vibrations, tunnelling or temperature.", "known_errors": "Against 10 measured activation energies of H₂'s reaction with dangling bonds and of the H's loss, with zero-point terms, HSE06 was 0.35 eV off on average (16% of their size). That missed our marks, but beat predicting no change between like cases. The others' mean misses were: HISS 0.36 eV (17%), r²SCAN 0.39 eV (18%). At the Si and Ge of a channel, its barriers counted from H₂ in the gas were on average 0.33 eV too low (21%), and its energies to free an H atom 0.48 eV too high (18%). Some of the measured barriers count from H₂ dissolved in the oxide, which could move that first error by 0.1 eV (6%) either way. Those are all in Si, SiGe, SiC or SiO₂, and no other material's, passivant's or step's energy was checked. In 162 cases drawn at random, a wider search from another seed found a top over 0.1 eV lower in r²SCAN for 11, by up to 1.05 eV (65% of its barrier). In 124 cases, VASP's r²SCAN barrier on the same structures differed by 0.01 eV on average (0.9%).", "notes": ["In HSE06 and r²SCAN the program warned that an end may lie above its minimum, which would make the barrier from it too low.", "In HSE06 the path passes a well of at least 0.58 eV, so it is more than one step, and only one of its tops was climbed.", "In HSE06 the path dips at least 0.58 eV under its end on that side of the top, so the barrier from that dip is higher.", "In r²SCAN the path dips at least 0.07 eV under its end on that side of the top, so the barrier from that dip is higher.", "In r²SCAN another route's end, with the products placed otherwise, lies 0.31 eV under this one's, so the barrier from there is that much higher.", "The two paths differ in whether O129–Hf131 and Hf169–O183 change, so some of the functionals' spread may come from that."], "conventions": "The reaction energy is the end's less the start's. Each is this route's own local minimum, with the reactants or the products side by side, and their lowest form can lie well under it. Atoms keep their numbers in the clean stack, but for added ones and the site's own H, which follow those, and z runs across the layers. Each near atom is given in one periodic image, so a bond may cross the cell's edge. An IAO charge is an atom's charge in our DFT code's intrinsic atomic orbitals.", "bonds_in_HSE06": {"broken": ["O129–Hf131", "Hf169–O183", "H251–H252"], "formed": ["In13–O174", "Hf141–H251", "Hf147–H251", "Hf166–H251", "O197–H252"]}, "barrier_eV": {"HSE06": 1.15, "HISS": 1.09, "r²SCAN": 1.36, "r²SCAN+rVV10": 1.38, "RPBE": 1.61}, "reverse_barrier_eV": {"HSE06": 0.46, "HISS": 0.43, "r²SCAN": 0.43, "r²SCAN+rVV10": 0.44, "RPBE": 0.58}, "reaction_energy_eV": {"HSE06": 0.69, "HISS": 0.66, "r²SCAN": 0.93, "r²SCAN+rVV10": 0.94, "RPBE": 1.04}, "eV over the neutral site alone and H₂ in the gas": {"start": {"HSE06": 0.58, "HISS": 0.51, "r²SCAN": 0.49, "r²SCAN+rVV10": 0.36, "RPBE": 0.96}, "top": {"HSE06": 1.74, "HISS": 1.6, "r²SCAN": 1.84, "r²SCAN+rVV10": 1.74, "RPBE": 2.58}, "end": {"HSE06": 1.28, "HISS": 1.16, "r²SCAN": 1.41, "r²SCAN+rVV10": 1.3, "RPBE": 2.0}}, "agreement_of_the_functionals": {"spread_of_the_barrier": "0.52 eV, or 45% of HSE06's barrier", "all_give_the_reaction_energy_one_sign": true}, "paths": {"HSE06": {"distance_along_it_angstrom": [0.0, 1.4, 4.29, 7.68, 9.89, 12.77, 15.81], "uncorrected_energy_eV": [0.0, 0.05, 0.36, 0.49, 1.15, 0.11, 0.69], "lengths_angstrom": {"In13–O174": [2.82, 2.83, 2.8, 2.96, 2.21, 2.14, 2.15], "O129–Hf131": [2.68, 2.68, 2.99, 3.08, 3.16, 3.24, 3.08], "Hf141–H251": [6.77, 5.85, 5.06, 4.26, 3.1, 1.88, 1.88], "Hf147–H251": [6.38, 6.1, 6.12, 5.65, 4.17, 2.3, 2.0], "Hf166–O197": [2.64, 2.61, 2.94, 3.38, 3.62, 3.12, 2.57], "Hf166–H251": [6.57, 5.48, 4.54, 3.52, 2.05, 2.15, 2.16], "Hf169–O183": [2.35, 2.33, 3.0, 3.32, 3.33, 3.23, 2.96], "O197–H252": [4.6, 4.86, 3.28, 0.96, 0.99, 0.98, 0.99], "H251–H252": [0.75, 0.75, 0.75, 1.83, 1.21, 3.19, 2.03]}}, "r²SCAN": {"distance_along_it_angstrom": [0.0, 4.97, 7.95, 10.6, 13.75, 15.22, 17.6], "uncorrected_energy_eV": [0.0, 0.59, 1.36, 0.88, 0.86, 0.94, 0.93], "lengths_angstrom": {"In13–O174": [2.81, 2.95, 2.28, 2.14, 2.25, 2.24, 2.19], "Hf141–H251": [6.76, 4.53, 3.12, 1.89, 2.16, 2.12, 1.89], "Hf147–H251": [6.37, 6.02, 4.22, 2.49, 2.58, 2.61, 1.99], "Hf166–O197": [2.6, 3.15, 3.61, 3.3, 2.91, 3.34, 2.5], "Hf166–H251": [6.57, 3.89, 2.05, 2.13, 3.35, 2.94, 2.18], "O197–H252": [4.62, 1.91, 1.02, 0.96, 2.03, 1.89, 0.99], "H251–H252": [0.75, 0.76, 1.13, 2.3, 0.75, 0.76, 2.01]}}}, "hydrogen's_vibrations_in_r²SCAN": {"moving_atoms_with_all_others_held": ["H251", "H252"], "harmonic_modes_per_cm": {"start": [297, 533, 594, 702, 749, 4181], "top": [559, 720, 976, 1210, 1770, 2577], "end": [843, 901, 1120, 1380, 1813, 3101], "H₂ in the gas": [4437]}, "note": "The top's unstable mode needs atoms that are held here, so it isn't among these, and the top's zero-point term keeps a mode too many.", "zero_point_energy_to_add_eV": {"barrier": {"H": 0.047, "D": 0.033}, "top_over_H₂_in_the_gas": {"H": 0.21, "D": 0.15}, "reverse_barrier": {"H": -0.083, "D": -0.059}, "reaction_energy": {"H": 0.13, "D": 0.092}}}, "rates": {"about": "Estimates as (kT/h) exp(−barrier/kT), with any zero-point term above, and with no entropy or tunnelling. They are for atoms that already lie as at that end, so the supply of a reactant isn't in them. A barrier under 0.15 eV has none, nor has a path with no top between its ends, or an end that is held or that lies over a dip. The isotope ratio is from the harmonic partition functions of the modes above. An error of 0.1 eV is a factor of 18 at 125 °C, and of 6 at 400 °C.", "forward at 125 °C": {"log10_per_second": {"HSE06": -2.2, "HISS": -1.5, "r²SCAN": -4.9, "r²SCAN+rVV10": -5.1, "RPBE": -8.1}, "spread_in_decades": 6.6, "rate_over_that_with_D_for_every_moving_H": 0.9}, "forward at 400 °C": {"log10_per_second": {"HSE06": 4.2, "HISS": 4.6, "r²SCAN": 2.6, "r²SCAN+rVV10": 2.5, "RPBE": 0.7}, "spread_in_decades": 3.9, "rate_over_that_with_D_for_every_moving_H": 1.1}, "reverse at 125 °C": {"log10_per_second": {"r²SCAN": 8.5, "r²SCAN+rVV10": 8.4, "RPBE": 6.6}, "spread_in_decades": 1.9, "rate_over_that_with_D_for_every_moving_H": 1.8}, "reverse at 400 °C": {"log10_per_second": {"r²SCAN": 10.5, "r²SCAN+rVV10": 10.5, "RPBE": 9.4}, "spread_in_decades": 1.1, "rate_over_that_with_D_for_every_moving_H": 1.3}}, "electrons_in_HSE06": {"gap of amorphous In₂O₃, eV": 2.04, "start": {"iao_charges": {"H251": -0.03, "H252": 0.11, "Hf166": 1.5, "O197": -0.74}}, "top": {"iao_charges": {"H251": -0.28, "H252": 0.34, "Hf166": 1.42, "O197": -0.7}, "localised orbitals over the valence edge of amorphous In₂O₃": [{"eV": 0.53, "spin": "both", "filling": 1.0, "largest_shares": {"H251": 0.34, "O68": 0.15, "O197": 0.1}}]}, "end": {"iao_charges": {"H251": -0.23, "H252": 0.37, "Hf166": 1.49, "O197": -0.74}, "localised orbitals over the valence edge of amorphous In₂O₃": [{"eV": 0.3, "spin": "both", "filling": 1.0, "largest_shares": {"H251": 0.3, "O174": 0.2, "O129": 0.06, "O201": 0.05}}]}}, "ends_in_HSE06": {"start": [{"atom": "H251", "bonds_angstrom": {"H252": 0.754}}, {"atom": "H252", "bonds_angstrom": {"H251": 0.754}}, {"atom": "Hf166", "bonds_angstrom": {"O177": 2.053, "O174": 2.071, "O129": 2.12, "O183": 2.14, "O204": 2.184, "O68": 2.195, "O98": 2.397, "O197": 2.635}}, {"atom": "O197", "bonds_angstrom": {"Hf141": 1.953, "Hf139": 2.013, "Hf166": 2.635}, "bond_angles_degrees": [93.3, 117.9, 146.2]}], "end": [{"atom": "H251", "bonds_angstrom": {"Hf141": 1.883, "Hf147": 2.001, "Hf166": 2.157}, "bond_angles_degrees": [101.7, 106.9, 127.5]}, {"atom": "H252", "bonds_angstrom": {"O197": 0.986}}, {"atom": "Hf166", "bonds_angstrom": {"O177": 2.08, "O129": 2.091, "O174": 2.119, "O183": 2.138, "H251": 2.157, "O204": 2.221, "O68": 2.262, "O98": 2.509, "O197": 2.566}}, {"atom": "O197", "bonds_angstrom": {"H252": 0.986, "Hf139": 2.12, "Hf141": 2.185, "Hf166": 2.566}, "bond_angles_degrees": [83.1, 85.9, 93.9, 99.5, 121.6, 152.5]}]}, "near_atoms_in_HSE06_angstrom": {"start": {"H252": [-1.68, 1.06, -3.76], "O197": [0.35, -0.41, 0.09], "H251": [-1.67, 1.11, -4.51], "O183": [2.02, -0.44, 2.01], "Hf141": [1.35, -1.97, 0.69], "O224": [-1.94, 0.95, 0.33], "Hf139": [-1.29, -0.71, -1.03], "O107": [0.02, -0.11, -2.57], "Hf166": [2.28, 1.26, 0.73], "O204": [0.45, 1.91, 1.72], "In24": [1.4, 1.45, -2.53], "O68": [1.1, 2.54, -0.6], "O243": [-2.48, -1.61, 0.58], "O250": [0.94, -2.8, -1.18], "O174": [2.93, 0.46, -1.06], "Hf134": [0.77, 0.86, 3.37], "O237": [-2.72, 0.26, -2.19], "O201": [3.43, -2.28, 0.52], "O129": [4.24, 0.55, 1.16], "O98": [2.68, 1.56, 3.08], "O220": [-2.24, -1.41, -4.46], "Hf147": [4.63, -0.78, -0.63], "O177": [3.34, 3.02, 0.85], "In12": [-0.12, -0.81, -4.58], "O102": [3.7, -2.02, -2.37], "Hf153": [2.14, 4.4, -0.13], "In13": [4.7, 2.19, -2.43], "Hf169": [4.1, -0.2, 3.07], "In3": [-3.83, -0.24, -3.89], "O61": [0.89, 1.25, -4.92], "In5": [-0.21, 3.06, -4.87], "O173": [-2.19, 3.54, -4.48], "Hf131": [5.29, 2.96, 1.66], "O128": [-1.11, 2.19, -6.72], "In30": [-3.15, 2.61, -6.12]}, "top, those over 0.1 Å from the start": {"H252": [0.0, 0.0, 0.0], "O197": [-0.36, -0.92, -0.04], "H251": [0.77, 0.83, -0.44], "O183": [1.46, -0.31, 1.66], "Hf141": [1.2, -2.04, 0.64], "O224": [-2.09, 1.16, 0.63], "Hf139": [-1.59, -1.03, -1.67], "O107": [0.0, -0.18, -2.71], "Hf166": [2.32, 1.37, 0.78], "O204": [0.53, 2.14, 1.78], "In24": [1.28, 1.42, -2.27], "O68": [1.19, 2.85, -0.59], "O243": [-2.76, -1.5, 0.17], "O250": [0.85, -2.92, -1.22], "O174": [3.09, 0.64, -1.05], "O237": [-2.83, 0.43, -2.24], "O201": [3.3, -2.29, 0.47], "O129": [4.05, 0.25, 1.25], "O98": [2.73, 1.45, 3.07], "O220": [-2.24, -1.48, -3.84], "Hf147": [4.6, -0.82, -0.54], "O177": [3.45, 3.09, 0.85], "In12": [0.0, -1.02, -4.62], "O102": [3.59, -2.11, -2.35], "Hf153": [2.2, 4.52, -0.13], "In13": [4.44, 1.98, -2.17], "Hf169": [4.4, -0.15, 3.22], "In3": [-3.96, -0.23, -3.89], "O61": [0.82, 0.94, -5.42], "In5": [-0.16, 2.79, -5.09], "O173": [-2.12, 3.03, -4.55], "Hf131": [5.34, 3.1, 1.68], "O128": [-1.13, 2.1, -6.93], "In30": [-3.15, 2.41, -6.29]}, "end, those over 0.1 Å from the start": {"H252": [0.72, -0.47, -1.09], "O197": [0.37, -0.43, -0.16], "H251": [2.53, -0.85, -0.28], "O183": [1.66, -0.52, 1.96], "Hf141": [1.5, -2.08, 0.71], "Hf139": [-1.49, -0.74, -1.12], "Hf166": [2.28, 1.07, 0.67], "In24": [1.37, 1.54, -2.66], "O68": [1.07, 2.45, -0.65], "O174": [3.17, 0.82, -1.23], "O237": [-2.72, 0.31, -2.27], "O201": [3.53, -2.58, 0.61], "O129": [4.1, 0.2, 1.22], "O98": [2.74, 1.39, 3.12], "Hf147": [4.51, -0.89, -0.59], "O177": [3.35, 2.85, 0.86], "Hf153": [2.13, 4.26, -0.1], "In13": [4.56, 2.09, -2.28], "Hf169": [4.32, -0.23, 3.22], "O173": [-2.21, 3.37, -4.44]}}, "other_routes_in_r²SCAN": ["Its top lies 0.07 eV over the given one's."], "run_times": ["r²SCAN relaxation in our DFT code (250 atoms): 114 s on 16 vCPUs (AMD EPYC).", "r²SCAN single point with a search for lower states in our DFT code, 4 runs (250 to 252 atoms): 163 to 297 s each on 32 vCPUs (AMD EPYC, Intel Xeon).", "sketches of the reaction's routes from a model of springs: 4 s on 2 vCPUs (AMD EPYC).", "searches for saddles and their ends with a learned potential, and not DFT (252 atoms): 165 s on one shared H100.", "r²SCAN single point in our DFT code, 2 runs (252 atoms): 106 to 138 s each on 16 vCPUs (AMD EPYC, Intel Xeon).", "r²SCAN relaxation of a reaction's end in our DFT code, 4 runs (252 atoms): 250 to 317 s each on 16 vCPUs (AMD EPYC).", "r²SCAN elastic band in our DFT code, 2 runs (252 atoms): 1,277 to 4,044 s each on 32 vCPUs (AMD EPYC).", "HSE06 relaxation in our DFT code (250 atoms): 29 s on one H200.", "HSE06 single point with a search for lower states in our DFT code, 4 runs (250 to 252 atoms): 55 to 65 s each on one H200.", "HSE06 relaxation of a reaction's end in our DFT code, 2 runs (252 atoms): 19 to 23 s each on one H200.", "HSE06 elastic band in our DFT code (252 atoms): 301 s on one H200.", "HISS single point with a search for lower states in our DFT code, 4 runs (250 to 252 atoms): 83 to 106 s each on one H200.", "RPBE single point with a search for lower states in our DFT code, 4 runs (250 to 252 atoms): 138 to 209 s each on 32 vCPUs (AMD EPYC, Intel Xeon).", "r²SCAN+rVV10 single point with a search for lower states in our DFT code, 4 runs (250 to 252 atoms): 131 to 330 s each on 32 vCPUs (AMD EPYC, Intel Xeon).", "r²SCAN displacements of hydrogen in our DFT code, 3 runs (252 atoms): 712 to 727 s each on 16 vCPUs (AMD EPYC)."]}